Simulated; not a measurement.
{"formula": "La5Ru2Ag", "space_group": "I4/mcm", "property": "plasma frequency and Fermi velocity", "method": {"name": "r²SCAN", "program": "The DFT code and BoltzTraP2 26.3.1", "known_error": "In our tests on 28 metals, its plasma frequencies missed the measured ones by 13% in the median and were mostly too high, most of all in the magnets Fe and FeSn, at 1.7 and 2.6 times the measured."}, "notes": ["BoltzTraP2 interpolated the bands from 851 irreducible k-points. The sums over the Fermi surface are at 300 K, without spin–orbit coupling. The plasma frequency is Drude's, unscreened. All electrons are taken to have one mean free path λ, which isn't calculated. Correlations that make electrons heavier are left out."], "structure": {"cell": {"a": 7.957, "c": 14.247}, "sites": [["La", "4c", 0, 0, 0], ["La", "16l", 0.1625, 0.6625, 0.1299], ["Ru", "8h", 0.3566, 0.8566, 0], ["Ag", "4a", 0, 0, 0.25]], "relaxed_in": "r²SCAN", "starting_structure": "a calculated one from the Alexandria database"}, "values": {"plasma_frequency_eV": 2.58, "rms_fermi_velocity_1e5_m_per_s": 3.1, "resistivity_times_mean_free_path_1e-16_ohm_m2": 24.6, "lowest_plasma_frequency_eV": 2.47, "highest_plasma_frequency_eV": 2.78, "resistivity_times_mean_free_path_along_best_axis_1e-16_ohm_m2": 22.3, "resistivity_times_mean_free_path_along_worst_axis_1e-16_ohm_m2": 25.9}, "ground_state": {"method": "r²SCAN", "program": "dft", "energy_above_hull_meV_per_atom": 19, "magnetic_order": "none"}, "notes_on_the_results": {"notes": ["The plasma frequency is 2.47 eV in the ab plane and 2.78 along c, with a root mean square of 2.58. On their own k-mesh, these sums have 0.75 states per eV and atom at the Fermi level.", "The resistivity times λ is 25.9 × 10⁻¹⁶ Ω m² in the ab plane and 22.3 along c, with a harmonic mean of 24.6."]}, "run_times": {"this_property": ["r²SCAN single point with band energies, 9 runs (16 atoms, 5×5×5 k-mesh): from 14 s (bands at 27 k-points) to 1.7 min (bands at 851 k-points) on 16 vCPUs (AMD EPYC), summing to 7.8 min.", "BoltzTraP2, band interpolation and Boltzmann transport, 5 runs (16 atoms, 10 bands): from 2 s (27 irreducible k-points) to 9 s (851 irreducible k-points) on 4 vCPUs (AMD EPYC), summing to 20 s.", "Together these used 2.1 vCPU-hours."]}}